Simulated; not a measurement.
{"formula": "YCo4Ga8", "space_group": "I4/mmm", "property": "relaxed structure and formation energy", "method": {"name": "r²SCAN", "program": "dft", "known_error": "On magnetic metals in our tests, it missed measured formation enthalpies by 0.08 eV per atom and volumes by 2% on average. Its competing phases and elements may have used any of our builds. Put on one zero, their energies agreed within 0.13 meV per atom in nine of ten, but about one magnetic run in fifty ended in another state."}, "notes": ["A learned potential took the relaxation's first steps, and DFT finished it. No distortion of lower symmetry was looked for, except any that an order of spins or orbitals brings, so the crystal may be unstable against one.", "The hull is built from a list of measured and predicted phases of these elements, in the same method. Most of those were relaxed by a learned potential and then loosely by DFT, which in a few left the potential's cell as it was.", "In our tests the cohesive energies of 22 transition metals missed by 0.4 eV per atom on average, and a compound carries its elements' errors in proportion.", "The states at the Fermi level are averaged over about 0.1 eV.", "A label such as Ga1 counts that element's sites, in the structure's order.", "The formation energy is relative to hcp Y (ferromagnetic in r²SCAN, unlike the real metal; the moments lower that metal by about 40 meV per Y atom), ferromagnetic fcc Co (lower in r²SCAN than its usual form) and α-Ga.", "Our list of phases has no other structure of this formula, so none was compared.", "r²SCAN puts the magnetic metals Cr, Fe and Co too low in energy beside many of their compounds, so one that has been made can seem unstable, most of all where that element is among its competing phases. In our tests, the formation energies of CoSb, Co₂P, Zr₂Co, HfCo₂, FeGe, FeSi and Cr₃Si lay about 0.1 to 0.2 eV per atom above measured ones, but those of Pt's alloys with Cr or Fe (CrPt₃, FePt, FePt₃ and Fe₃Pt) lay about as far below.", "r²SCAN can give a metal moments that are too large, or that the real one lacks, and can choose the wrong order."], "caution": "Some of these results are doubtful; see the notes after them.", "structure": {"cell": {"a": 8.541, "c": 5.06}, "sites": [["Y", "2a", 0, 0, 0], ["Co", "8f", 0.25, 0.25, 0.25], ["Ga", "8i", 0.343, 0, 0], ["Ga", "8j", 0.2784, 0.5, 0]], "relaxed_in": "r²SCAN", "before_relaxation": {"source": "a calculated one from the Alexandria database", "space_group": "I4/mmm", "cell": {"a": 8.514, "c": 5.181}, "sites": [["Y", "2a", 0, 0, 0], ["Co", "8f", 0.25, 0.25, 0.25], ["Ga", "8i", 0.3397, 0, 0], ["Ga", "8j", 0.2756, 0.5, 0]]}}, "values": {"formation_energy_eV_per_atom": -0.293, "energy_above_hull_meV_per_atom": 43, "cohesive_energy_eV_per_atom": 3.81, "band_gap_eV": 0.0, "states_at_fermi_level_per_eV_per_atom": 0.46, "unenhanced_sommerfeld_coefficient_mJ_per_K2_per_mol_of_atoms": 1.08, "density_g_per_cm3": 7.94, "volume_Å3_per_atom": 14.2, "magnetic_order": "antiferromagnetic", "kind_of_order_is_decided_in_this_method": false, "net_moment_μB_per_formula_unit": 0.0, "dimensions_of_bonding": 3, "is_polar": false, "nearest_neighbours_Å": {"Co–Ga": 2.49, "Y–Ga": 2.93}, "neighbours": {"Y": "12 Ga (4 at 2.93 and 8 at 3.16 Å) and 8 Co at 3.27 Å", "Co": "8 Ga (4 at 2.49 and 4 at 2.61 Å), 2 Co at 2.53 Å and 2 Y at 3.27 Å [icosahedron]", "Ga1": "4 Co at 2.61 Å, 9 Ga (1 at 2.68, 4 at 2.73 and 4 at 3.16 Å) and 1 Y at 2.93 Å", "Ga2": "4 Co at 2.49 Å, 6 Ga (2 at 2.68 and 4 at 2.73 Å) and 2 Y at 3.16 Å [distorted icosahedron]"}, "lowest_mixture_of_other_formulas": [{"formula": "Y2Co3Ga9", "space_group": "Cmcm", "share_of_atoms": 0.538, "formation_energy_eV_per_atom": -0.457, "structure_is_from": "the Materials Project"}, {"formula": "CoGa2", "space_group": "P4/mmm", "share_of_atoms": 0.231, "formation_energy_eV_per_atom": -0.204, "structure_is_by_analogy": true}, {"formula": "CoGa", "space_group": "Pm-3m", "share_of_atoms": 0.231, "formation_energy_eV_per_atom": -0.189, "structure_is_from": "the Materials Project"}], "energy_above_that_mixture_meV_per_atom": 43}, "notes_on_the_results": {"notes": ["The relaxed crystal is itself among the listed phases, one from Alexandria.", "The magnetic order is undecided, since the lowest states are too close to rank with confidence.", "In its magnetic order, a distortion strains the crystal by up to 0.4% and shifts atoms by up to 0.02 Å, which is averaged out in the structure that is given."]}, "run_times": {"relaxation_and_ground_state": ["The learned potential PET-OMat, first guess at the structure, which DFT may not use (13 atoms): 11 s on 4 vCPUs (AMD EPYC).", "r²SCAN single point, 4 runs (13 atoms): from 11 s (256 k-points, light settings) to 34 s (256 k-points, spin-polarised, light settings) on 4 vCPUs (AMD EPYC), summing to 71 s.", "r²SCAN single point, 13 runs (spin-polarised): from 13 s (13 atoms, 256 k-points, light settings) to 91 s (26 atoms, 128 k-points, light settings) on 16 vCPUs (AMD EPYC), summing to 8.1 min.", "r²SCAN relaxation, 7 runs (spin-polarised): from 15 s (13 atoms, 180 k-points, 5 steps) to 77 s (13 atoms, 500 k-points, 7 steps) on 16 vCPUs, summing to 5.6 min.", "r²SCAN single point (26 atoms, 128 k-points, spin-polarised, light settings): 50 s on 16 vCPUs (AMD EPYC).", "r²SCAN single point with band energies (26 atoms, 250 k-points, bands at 116 k-points, spin-polarised): 1.9 min on 16 vCPUs (AMD EPYC).", "Together these used 4.5 vCPU-hours."]}}